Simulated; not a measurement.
{"formula": "RbZnPO4", "space_group": "P2_1", "property": "electronic permittivity and Born charges", "method": {"name": "HSE06 perturbation theory, with the ions held, on the structure from r²SCAN", "program": "dft", "known_error": "In our tests of HSE06 on 19 crystals without moments, the electronic permittivity was typically 2% from the measured one, and at worst 35% too low."}, "notes": ["The indices and the reflectance, at normal incidence, hold well below the gap and above the vibrations, and the polarisability is by Clausius and Mossotti's relation. A single permittivity is a mean over directions, and the single index and the reflectance follow from the mean electronic permittivity. The principal indices are listed lowest first, and the birefringence is their spread.", "Tensors have x along a and y in the plane of a and b, and a Born tensor is that of the atom at its site's listed position, with a row for each direction of the field. An element's sites are numbered in the structure's order.", "The structure's stability wasn't tested in HSE06.", "The remaining notes are on the crystal's structure and ground state.", "The gap in r²SCAN is typically 20 to 30% too narrow, by our tests."], "values": {"electronic_permittivity": 2.46, "refractive_index": 1.57, "principal_refractive_indices": [1.559, 1.567, 1.575], "birefringence": 0.017, "reflectance_below_the_gap": 0.049, "electronic_polarisability_Å3_per_formula_unit": 8.35, "electronic_permittivity_tensor": [[2.43, 0, 0.01], [0, 2.48, 0], [0.01, 0, 2.46]], "born_charges_e": [{"site": "Rb1", "mean": 1.25, "tensor": [[1.29, 0, 0.01], [0, 1.24, 0], [0.01, -0.01, 1.22]]}, {"site": "Rb2", "mean": 1.26, "tensor": [[1.33, 0, -0.04], [-0.01, 1.24, -0.03], [-0.01, -0.03, 1.21]]}, {"site": "Zn1", "mean": 2.12, "tensor": [[2.03, -0.03, -0.08], [-0.04, 2.23, -0.18], [-0.19, 0.12, 2.11]]}, {"site": "Zn2", "mean": 2.1, "tensor": [[1.99, 0.05, 0.31], [0.01, 2.19, -0.09], [-0.06, 0.05, 2.11]]}, {"site": "P1", "mean": 3.38, "tensor": [[3.3, -0.09, 0], [0.08, 3.45, 0.38], [0.36, -0.34, 3.39]]}, {"site": "P2", "mean": 3.34, "tensor": [[3.15, 0.14, -0.53], [0.06, 3.49, 0.16], [0.25, -0.12, 3.37]]}, {"site": "O1", "mean": -1.65, "tensor": [[-2.47, -0.08, 0.27], [-0.08, -1.24, 0.01], [0.16, 0.1, -1.24]]}, {"site": "O2", "mean": -1.69, "tensor": [[-1.17, -0.04, 0.05], [-0.03, -1.91, -0.75], [0.04, -0.63, -1.97]]}, {"site": "O3", "mean": -1.69, "tensor": [[-1.43, 0.27, 0.04], [0.31, -2.3, 0.37], [-0.04, 0.39, -1.33]]}, {"site": "O4", "mean": -1.69, "tensor": [[-1.4, -0.18, -0.11], [-0.24, -2.2, -0.58], [-0.2, -0.51, -1.46]]}, {"site": "O5", "mean": -1.7, "tensor": [[-1.19, -0.1, -0.06], [-0.16, -2.49, 0.39], [-0.06, 0.54, -1.42]]}, {"site": "O6", "mean": -1.7, "tensor": [[-1.66, 0.29, -0.73], [0.22, -1.28, 0.15], [-0.74, 0.3, -2.15]]}, {"site": "O7", "mean": -1.68, "tensor": [[-1.26, 0.04, 0.54], [0.06, -1.23, 0.09], [0.27, 0.12, -2.55]]}, {"site": "O8", "mean": -1.67, "tensor": [[-2.53, -0.06, 0.34], [-0.03, -1.2, 0.02], [0.22, 0.05, -1.28]]}]}, "structure": {"cell": {"a": 8.886, "b": 5.412, "c": 8.906, "beta": 90.34}, "sites": [["Rb", "2a", 0.0028, 0, 0.3124], ["Rb", "2a", 0.4902, 0.462, 0.801], ["Zn", "2a", 0.1706, 0.009, 0.9078], ["Zn", "2a", 0.3252, 0.465, 0.4233], ["P", "2a", 0.1906, 0.5066, 0.0985], ["P", "2a", 0.3063, 0.9729, 0.5785], ["O", "2a", 0.0333, 0.4761, 0.1682], ["O", "2a", 0.203, 0.3605, 0.9501], ["O", "2a", 0.221, 0.2157, 0.5439], ["O", "2a", 0.2239, 0.7606, 0.4961], ["O", "2a", 0.2236, 0.7831, 0.0693], ["O", "2a", 0.3095, 0.406, 0.2096], ["O", "2a", 0.3095, 0.9237, 0.7489], ["O", "2a", 0.4667, 0.998, 0.5192]], "relaxed_in": "r²SCAN", "starting_structure": "a calculated one from the Materials Project"}, "ground_state": {"method": "r²SCAN", "program": "dft", "energy_above_hull_meV_per_atom": 0, "magnetic_order": "none"}, "run_times": {"this_property": ["HSE06 single point (28 atoms, 8 k-points): 21 s on 16 vCPUs (AMD EPYC).", "HSE06 DFPT permittivity and Born charges with their ground state (28 atoms, 8 k-points, further k-points of its own for the field's response): 92 s on 16 vCPUs (AMD EPYC).", "Together these used 30 vCPU-minutes."]}}